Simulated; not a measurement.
{"formula": "LaCu2Zn", "space_group": "R3m", "property": "orbital make-up of the electronic states", "method": {"name": "r²SCAN, with Löwdin's projections of the states", "program": "our DFT code", "known_error": "In our tests on 61 crystals, our DFT code and VASP agreed within 0.05 eV on a centre and 1 point on a share nine times in ten, but another choice of orbitals often changes a share by 10 to 60% of itself, and typically moves a centre by 0.1 eV, or by 0.3 for an early metal's d and 0.7 for a metal's p."}, "notes": ["Our DFT code projects the states on free atoms' orbitals, made orthogonal by Löwdin's method, and our own script averages over energy, so counts and shares are approximate.", "A shell's centre is the mean energy of the middle 80% of its filled states, over all its element's atoms, and its marks are the means around their 10% and 90% points. Its count includes its share of the bonds, so a formally empty shell has one too.", "In our tests against measurement (in arXiv:1505.05245 and arXiv:2007.11150), r²SCAN put the d states of Zn and Cd 1.6 to 3.2 eV too high.", "Energies are from the Fermi level, and states are counted down to −12 eV, or −17 for La 5d and Zn 3d. A shell may have gaps between its marks, so its centre is a mean and needn't be a level. Weight in a distant band can pull a mark far out, and the centre too.", "Densities of states are of both spins, and are converged to about 5%, except beside narrow peaks and in dips. Those at the Fermi level are averaged over about 0.1 eV, so beside a steep edge they take in its tail.", "The rest of the states lies in shells that aren't named, such as most elements' outer s, or in no orbital, as between the atoms. Most metals' empty p shells aren't projected on, so their neighbours' counts and shares take in part of that weight.", "The d shell of La is wide enough to take in part of the neighbours' states, so its weight in the filled states and at the Fermi level can be too high.", "The f shell of La is empty in the free atom, so its count is mixed in from other states, and its weight in the filled states and at the Fermi level depends much on the projection."], "caution": "The crystal's structure or ground state is in some doubt; see the notes after the results.", "values": {"filled_shells": {"La 5d": {"electrons_per_atom": 2.5, "centre_eV": -1.93, "lower_mark_eV": -5.4, "upper_mark_eV": -0.1}, "La 4f": {"electrons_per_atom": 0.2, "centre_eV": -1.71, "lower_mark_eV": -4.6, "upper_mark_eV": -0.1}, "Cu 3d": {"electrons_per_atom": 9.8, "centre_eV": -3.17, "lower_mark_eV": -4.0, "upper_mark_eV": -2.2}, "Zn 3d": {"electrons_per_atom": 9.9, "centre_eV": -7.49, "lower_mark_eV": -7.6, "upper_mark_eV": -7.3}}, "states_at_the_fermi_level_per_eV_per_atom": 0.82, "mean_states_per_eV_per_atom_in_ranges_from_the_fermi_level": {"−1.5 to 0 eV": 0.51, "−0.3 to 0 eV": 0.76, "0 to 0.3 eV": 0.69, "0 to 1.5 eV": 0.72}, "shares_at_the_fermi_level_percent": {"La 5d": 55, "Cu 3d": 7, "La 4f": 5, "the rest": 33}, "states_at_the_fermi_level_per_eV_per_atom_of_its_element": {"La 5d": 1.8, "La 4f": 0.15, "Cu 3d": 0.11, "Zn 3d": 0.014}}, "structure": {"cell": {"a": 4.219, "c": 15.151}, "sites": [["La", "3a", 0, 0, 0], ["Cu", "3a", 0, 0, 0.1982], ["Cu", "3a", 0, 0, 0.5143], ["Zn", "3a", 0, 0, 0.8012]], "relaxed_in": "r²SCAN", "starting_structure": "a calculated one from the Alexandria database"}, "ground_state": {"method": "r²SCAN", "program": "our DFT code", "energy_above_hull_meV_per_atom": 61, "magnetic_order": "none"}, "notes_on_the_results": {"notes": ["Within 1.5 eV of the Fermi level the density of states, per eV and atom and averaged over about 0.1 eV, is highest (0.91) at +0.55 eV. Within 1.5 eV of the Fermi level it is lowest (0.27) at −0.65 eV.", "The remaining notes are on the crystal's structure and ground state.", "Another structure of this formula, one built by analogy with a form of LaMgCu₂, in space group P6_3/mmc, lies 44 meV per atom below the crystal."]}, "run_times": {"this_property": ["Our DFT code, r²SCAN single point with density of states (4 atoms, 10×10×10 k-mesh, 19×19×19 k-mesh for the density of states): 28 s on 16 vCPUs (Intel Xeon)."]}}